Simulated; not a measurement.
{"formula": "YPt2AlSi", "space_group": "P4/nmm", "property": "relaxed structure and formation energy", "method": {"name": "r²SCAN", "program": "our DFT code", "known_error": "On alloys and other crystals with few anions or none in our tests, it missed measured formation enthalpies by 0.05 eV per atom and volumes by 1.5% on average. Its competing phases and elements may have used any of our builds. Put on one zero, their energies agreed within 0.13 meV per atom in nine of ten, but about one magnetic run in fifty ended in another state."}, "notes": ["A learned potential took the relaxation's first steps, and DFT finished it. No distortion of lower symmetry was looked for, except any that an order of spins or orbitals brings, so the crystal may be unstable against one.", "The values with spin–orbit coupling rest on a further run, with no atom moved. All the others leave it out. In our tests on six compounds, our DFT code and VASP differed by 0.01 eV per atom on average in the coupling's effect on the formation energy.", "The hull is built from a list of measured and predicted phases of these elements, in the same method. Most of those were relaxed by a learned potential and then loosely by DFT, which in a few left the potential's cell as it was.", "In our tests the cohesive energies of 22 transition metals missed by 0.4 eV per atom on average, and a compound carries its elements' errors in proportion.", "The states at the Fermi level are averaged over about 0.1 eV.", "A label such as Pt1 counts that element's sites, in the structure's order.", "The formation energy is relative to hcp Y (ferromagnetic in r²SCAN, unlike the real metal; the moments lower that metal by about 40 meV per Y atom), fcc Pt, fcc Al and diamond Si.", "Our list of phases has no other structure of this formula, so none was compared."], "values": {"formation_energy_eV_per_atom": -1.22, "energy_above_hull_meV_per_atom": 4, "cohesive_energy_eV_per_atom": 5.97, "band_gap_eV": 0.0, "states_at_fermi_level_per_eV_per_atom": 0.52, "unenhanced_sommerfeld_coefficient_mJ_per_K2_per_mol_of_atoms": 1.23, "density_g_per_cm3": 10.04, "volume_Å3_per_atom": 17.67, "magnetic_order": "none", "formation_energy_with_spin_orbit_eV_per_atom": -1.209, "band_gap_with_spin_orbit_eV": 0.0, "states_at_fermi_level_with_spin_orbit_per_eV_per_atom": 0.52, "dimensions_of_bonding": 3, "is_polar": false, "nearest_neighbours_Å": {"Pt–Si": 2.34, "Pt–Al": 2.53, "Y–Pt": 3.15}, "neighbours": {"Y": "8 Pt (4 at 3.15 and 4 at 3.27 Å), 4 Si at 3.17 Å and 4 Al at 3.33 Å", "Pt1": "4 Si at 2.47 Å, 4 Pt at 2.93 Å and 4 Y at 3.27 Å", "Pt2": "1 Si at 2.34 Å, 4 Al at 2.53 Å and 4 Y at 3.15 Å", "Al": "4 Pt at 2.53 Å, 4 Al at 2.93 Å and 4 Y at 3.33 Å [distorted cuboctahedron]", "Si": "5 Pt (1 at 2.34 and 4 at 2.47 Å) and 4 Y at 3.17 Å"}, "shortest_distances_of_other_pairs_Å": {"Si–Si": 3.97}, "lowest_mixture_of_other_formulas": [{"formula": "Y2Pt3Si2", "space_group": "Pbam", "share_of_atoms": 0.467, "formation_energy_eV_per_atom": -1.297, "structure_is_by_analogy": true}, {"formula": "Pt2Al3", "space_group": "P-3m1", "share_of_atoms": 0.333, "formation_energy_eV_per_atom": -1.083, "structure_is_from": "the Materials Project"}, {"formula": "YPtSi", "space_group": "Pmmn", "share_of_atoms": 0.2, "formation_energy_eV_per_atom": -1.292, "structure_is_by_analogy": true}], "energy_above_that_mixture_meV_per_atom": 4}, "structure": {"origin_choice": 2, "cell": {"a": 4.148, "c": 10.272}, "sites": [["Y", "2c", 0.25, 0.25, 0.2465], ["Pt", "2a", 0.75, 0.25, 0], ["Pt", "2c", 0.25, 0.25, 0.6418], ["Al", "2b", 0.75, 0.25, 0.5], ["Si", "2c", 0.25, 0.25, 0.8698]], "relaxed_in": "r²SCAN", "before_relaxation": {"source": "a calculated one from the Open Quantum Materials Database", "space_group": "P4/nmm", "origin_choice": 2, "cell": {"a": 4.178, "c": 10.294}, "sites": [["Y", "2c", 0.25, 0.25, 0.2467], ["Pt", "2a", 0.75, 0.25, 0], ["Pt", "2c", 0.25, 0.25, 0.6407], ["Al", "2b", 0.75, 0.25, 0.5], ["Si", "2c", 0.25, 0.25, 0.8696]]}}, "notes_on_the_results": {"notes": ["No lower state came from starting with parallel or opposed spins. The first, coarse run had moments, which died in the relaxation."]}, "run_times": {"relaxation_and_ground_state": ["The learned potential PET-MAD, first guess at the structure, which DFT may not use (10 atoms): 10 s on 4 vCPUs (AMD EPYC).", "Our DFT code, r²SCAN single point, 9 runs (10 atoms): from 9 s (196 k-points, light settings) to 16 s (486 k-points) on 4 vCPUs (AMD EPYC), summing to 1.9 min.", "Our DFT code, r²SCAN single point, 3 runs (20 atoms, spin-polarised, light settings): from 11 s (100 k-points) to 19 s (108 k-points) on 16 vCPUs (AMD EPYC), summing to 42 s.", "Our DFT code, r²SCAN relaxation, 2 runs (10 atoms, 256 k-points, spin-polarised, 5 steps): 13 to 14 s each on 16 vCPUs (AMD EPYC).", "Our DFT code, r²SCAN single point with band energies (10 atoms, 256 k-points, bands at 126 k-points): 7 s on 16 vCPUs (AMD EPYC).", "Our DFT code, r²SCAN single point with density of states (10 atoms, 147 k-points, 1,176-point k-mesh for the density of states): 14 s on 4 vCPUs (AMD EPYC).", "Our DFT code, r²SCAN+SOC single point with density of states (10 atoms, 147 k-points, 1,176-point k-mesh for the density of states): 18 s on 16 vCPUs (AMD EPYC).", "Together these used 34 vCPU-minutes."]}}